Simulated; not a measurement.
{"formula": "AuZn7", "space_group": "Fm-3m", "property": "Mössbauer parameters", "of": {"nucleus": "197Au"}, "method": {"name": "r²SCAN", "program": "dft", "known_error": "In our tests on ten salts, and no alloy, its splittings missed the measured ones by 0.4 mm/s on average, and by as much where they were small."}, "notes": ["The parameters are for atoms at rest. They are calculated with harder PAW data than usual. Velocities are for the γ ray of 77.3 keV.", "The line was fitted to shifts from −1.47 to +2.45 mm/s, so one outside that range may be further off.", "The values leave out spin–orbit coupling."], "values": {"sites": {"Au": {"isomer_shift_mm_per_s": null, "quadrupole_splitting_mm_per_s": 0}}}, "structure": {"cell": {"a": 7.761}, "sites": [["Au", "4a", 0, 0, 0], ["Zn", "4b", 0.5, 0.5, 0.5], ["Zn", "24d", 0, 0.25, 0.25]], "relaxed_in": "r²SCAN", "starting_structure": "a calculated one from the Alexandria database"}, "ground_state": {"method": "r²SCAN", "program": "dft", "energy_above_hull_meV_per_atom": 58, "magnetic_order": "none"}, "notes_on_the_results": {"notes": ["At Au the isomer shift comes out as +2.94 mm/s.", "By Löwdin's projections, Au's d orbitals hold 9.76 electrons. These counts move charge from anions to cations, so they compare only between sites with like neighbours, and to about 0.03 electron.", "The isomer shift is against a source in Pt, from the density at the nucleus by a straight line that is fitted to the measured shifts of 12 sites. It misses those by nearly a fifth of their range, so the shift isn't given as a value."]}, "run_times": {"this_property": ["r²SCAN single point with electric field gradients, 2 runs (8 atoms, 800 eV cutoff): 37 s (12×12×12 k-mesh) and 52 s (15×15×15 k-mesh) on 4 vCPUs (AMD EPYC).", "r²SCAN single point (8 atoms, 9×9×9 k-mesh): 9 s on 4 vCPUs (AMD EPYC).", "Together these used 6.5 vCPU-minutes."]}}